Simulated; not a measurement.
{"fragment": "Co(cyclo[CCHCHCHCH])(CO)2", "formula": "CoC7H4O2", "covered_by": "Co(Cp)*, 2 in the cell, or 1.3 a nm²", "abbreviations": {"Cp": "cyclopentadienyl, C5H5"}, "face": "CoSi₂(111)", "about": "Part of a network of reactions for the thermal atomic layer deposition of CoSi2 on itself. The slab was cut from the crystal at rev-vdW-DF2's lattice (a = 5.349 Å), and is 10.7 Å thick, with its lowest 50% of atoms held and Si outermost. In rev-vdW-DF2 it had the lowest surface energy of 18 endings of 9 low-index faces that aren't polar, each in its smallest cell, at chemical potentials midway between those of the film's equilibria with its two neighbouring solids. In rev-vdW-DF2's tests of this slab with Cl, CO and an adatom, a finer k-mesh than the energies' moved an energy of adsorption by up to 0.02 eV (1.6%), a wider cell (where the site was the same) by 0.01 eV (1.2%), and more held layers by 0.09 eV (7.5%), where the percentages are of those energies' mean size.", "method": "Plane-wave PAW DFT in our DFT code. rev-vdW-DF2 made the structures and vibrations, from starts that learned potentials proposed, and r²SCAN+rVV10, optB88-vdW and RPBE are single points on those structures. optB88-vdW is close kin to rev-vdW-DF2, so their agreement shows little. RPBE has no dispersion, so it binds large fragments too weakly, to the slab and to each other. A star marks what is adsorbed. Energies are electronic, with no zero-point energy unless they say so. PET-MAD ran with D3 dispersion. The slab is Co48Si96, with its lowest 72 atoms held, in a cell of 1.49 nm² by 27.5 Å, with a dipole correction. Its k-mesh is 2×2 shifted for structures and 3×3 shifted for energies, which are extrapolated from a Gaussian smearing of 0.2 eV. Each energy had a search for lower electronic states. rev-vdW-DF2's also tested for a magnet, and the other methods have spin only where it found one. In a bond or a structure the slab's atoms are marked (s) and the layer's (l), and z is from the slab's highest atom under the layer alone. Atoms count as bonded within 1.22 times the sum of their covalent radii plus 0.1 Å, and hollows of different stacking aren't told apart. Wavenumbers are with the slab held still, so by the reduced mass the stretch of a bond to one of its atoms is too low, by up to about half where that atom is much the lighter. The layer is held still too, so the stretch of a heavy atom's bond to one of its light atoms can be several times too low. The layer's copies are spectators, and whatever the equation names is added to them. Every structure has that same count, which stay whole on the slab but are arranged anew, and its energy is taken against the layer alone, as its own search arranged it, which needn't be the lowest way. What is added can squeeze the spectators into the rest of a small cell, which can cost more than on a wide face at this coverage. Only a metal atom that is added, bare or in a complex, may bond to spectators, and not if one of its ligands is their like. Any other bond to one counts as another species, and so as another step. Whether such a layer would form, or last at a process's temperature, isn't tested here.", "the_layer_alone_in_rev-vdW-DF2": {"copies_by_their_bonds": {"Co to 3 Co and 4 Si": 2}}, "known_errors": ["Against 9 binding energies of H, O and small molecules on Ru, Rh and Ir, derived from measurements, the mean absolute error was 0.33 eV (29% of the mean size) in rev-vdW-DF2, 0.49 (43%) in r²SCAN+rVV10, 0.33 (29%) in optB88-vdW and 0.29 (25%) in RPBE. In rev-vdW-DF2, all of them were too strong. RPBE's error is mostly that of NH₃ and two alkanes, which it binds too weakly or not at all. In rev-vdW-DF2, 7 differences between them of over 0.2 eV (0.61 on average) were 25% off, and 100% had the right sign. So rev-vdW-DF2 missed our pass mark (0.2 eV and 25%, with differences under 50% off and 85% right in sign). Trends between faces are barely tested. No measured case had a halogen, a precursor or a large ligand, or was on Mo or a compound.", "In all 26 whole reactions that were checked against tabulated enthalpies (of metal halides, carbonyls and RuO₄), all four methods put the way from the gaseous precursor to the film too far uphill, by a mean 1.6 to 1.9 eV a molecule (47% to 57% of the mean size). Their spread doesn't show this error, and how it's shared among the steps is unknown.", "That check is of clean faces. Among spectators only two values were checked, water's binding among O on Ru and CO's barrier to burning among O on Rh (with 0.44 of a layer, against the measured 0.5), and the mean absolute error was 0.18 eV (20% of the mean size) in rev-vdW-DF2, 0.33 (37%) in r²SCAN+rVV10, 0.18 (21%) in optB88-vdW and 0.27 (30%) in RPBE. These are too few for a pass.", "A lower arrangement may exist. A fragment that is no step's reactant has seldom had such a start.", "Of 161 random states and tops on covered faces, a search twice as long from another seed found one lower by over 0.1 eV for 29 (18%), by 1.12 eV at most, and only a higher one for 25. It found one for 1 of the 2 that had none.", "In 14 random cases with no spin in the narrower cells, VASP's r²SCAN+rVV10 gave the saddles' heights over their two ends within 0.008 eV of this program's on average (1.0% of their mean size), and 0.04 eV at worst."], "search": "The learned potential PET-MAD relaxed 56 starts, and then 32 changes to the lowest. Some were set aside, as it broke up (10 starts); it bonded to a spectator (1 start). Another learned potential relaxed the lowest again. DFT relaxed 4 of the proposed structures.", "reaction": "Co(solid) + 7 CH4(g) + 2 H2O(g) → Co(cyclo[CCHCHCHCH])(CO)2* + 14 H2(g)", "its_energy_eV": {"covered": {"rev-vdW-DF2": 8.74, "r²SCAN+rVV10": 10.02, "optB88-vdW": 8.46, "RPBE": 11.2, "range": "2.74 eV, 29% of their mean size (1.56 eV without RPBE)", "signs": "agree"}, "clean": {"rev-vdW-DF2": 8.76, "r²SCAN+rVV10": 9.93, "optB88-vdW": 8.55, "RPBE": 10.88}}, "rise_from_the_clean_face_eV": {"rev-vdW-DF2": -0.01, "r²SCAN+rVV10": 0.09, "optB88-vdW": -0.09, "RPBE": 0.33, "range": "0.42 eV, 323% of their mean size (0.18 eV without RPBE)", "signs": "differ"}, "in_rev-vdW-DF2": {"bonded": "Co to 1 Co and 1 Si; C to 1 Si (×2)", "bonded_on_the_clean_face": "Co to 1 Co and 1 Si; C to 1 Si (×2)", "bonds_to_the_slab_Å": {"Co1–Si(s)": [2.55], "Co1–Co(s)": [2.77], "C2–Si(s)": [1.87], "C11–Si(s)": [1.93]}, "own_bonds_Å": {"Co1–C2": 2.14, "Co1–C3": 2.11, "C2–C3": 1.44, "Co1–C5": 2.12, "C3–C5": 1.42, "Co1–C7": 2.15, "C5–C7": 1.43, "Co1–C9": 2.15, "C2–C9": 1.45, "C7–C9": 1.41, "Co1–C11": 2.01, "C11–O12": 1.2, "Co1–C13": 1.73, "C13–O14": 1.17}, "bader_charge_e": -1.45, "bader_charges_e": {"Co1": 0.53, "C2": -0.72, "C3": -0.11, "C5": -0.09, "C7": -0.08, "C9": -0.1, "C11": 0.31, "O12": -1.12, "C13": 0.85, "O14": -1.14}, "work_function_eV": {"the_layer_alone": 3.83, "with_it": 3.8}, "to_the_nearest_spectators_Å": ["O12–H(l) 2.33", "O12–H(l) 2.39"], "structure_Å": "Co1 0.00 0.00 2.02; C2 -2.12 -0.14 1.75; C3 -1.64 -1.20 2.59; H4 -1.71 -2.26 2.34; C5 -1.04 -0.64 3.75; H6 -0.55 -1.20 4.55; C7 -1.15 0.78 3.65; H8 -0.77 1.50 4.38; C9 -1.80 1.09 2.44; H10 -2.00 2.09 2.07; C11 0.88 -1.80 1.84; O12 1.26 -2.42 2.80; C13 1.47 0.77 2.51; O14 2.36 1.30 3.04; Co(s) -0.43 -0.34 -0.70; Si(s) 0.66 1.50 0.07; Si(s) -2.69 -0.31 -0.03; Si(s) 0.72 -2.24 -0.03; H(l) -0.13 -4.29 2.83; H(l) 3.34 -3.60 2.85"}, "doubts": ["Some of these results are doubtful; see the notes after them."], "notes_on_the_results": {"doubts": ["In rev-vdW-DF2 2 of 5 starts of Co(cyclo[CCHCHCHCH])(CO)2* on the clean face didn't stay as they were. The lowest of those became Co(cyclo[CCHCHCHCH])(CO)* + CO*, 0.55 eV below the given state, which may be short-lived."]}, "run_times": ["a search for a fragment's layers with the learned potential PET-MAD (232 atoms): 5,628 s on 16 vCPUs (AMD EPYC).", "anneals by molecular dynamics, and relaxations with a learned potential, and not DFT (166 atoms): 141 s on one shared H100.", "relaxations with a learned potential, and not DFT, 2 runs (166 to 180 atoms): 2 to 3 s each on one shared H100.", "rev-vdW-DF2 relaxation of a slab in our DFT code, 8 runs (166 to 180 atoms): 287 to 1,019 s each on 16 vCPUs (AMD EPYC, Intel Xeon).", "rev-vdW-DF2 single point on a slab in our DFT code, with a search for lower electronic states, 5 runs (166 to 180 atoms): 54 to 1,142 s each on 16 vCPUs (AMD EPYC).", "a search for a fragment's poses with the learned potential PET-MAD (158 atoms): 2,424 s on 16 vCPUs (AMD EPYC).", "a search for a fragment's poses among spectators with the learned potential PET-MAD (180 atoms): 1,228 s on 16 vCPUs (AMD EPYC).", "r²SCAN+rVV10 single point on a slab in our DFT code, with a search for lower electronic states, 2 runs (166 to 180 atoms): 313 to 356 s each on 16 vCPUs (AMD EPYC).", "optB88-vdW single point on a slab in our DFT code, with a search for lower electronic states, 2 runs (166 to 180 atoms): 63 to 172 s each on 16 vCPUs (AMD EPYC).", "RPBE single point on a slab in our DFT code, with a search for lower electronic states, 2 runs (166 to 180 atoms): 107 to 250 s each on 16 vCPUs (AMD EPYC, Intel Xeon).", "rev-vdW-DF2 force constants of an adsorbate by finite differences in our DFT code, 3 runs (180 atoms): 852 to 3,254 s each on 16 vCPUs (AMD EPYC, Intel Xeon)."]}